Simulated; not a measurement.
{"subject": "β-Ga₂O₃ with Ce on 8.33% of the Ga sites (3.2×10²¹ cm⁻³)", "series": ["Dopants on 8.33% of the Ga sites of β-Ga₂O₃ (3.2×10²¹ cm⁻³)", "Ce on Ga in β-Ga₂O₃"], "host": {"name": "β-Ga₂O₃", "space_group": "C2/m", "conventional_vectors_ang": {"a": [12.256, 0.0, 0.005], "b": [0.0, 3.04, 0.0], "c": [-1.389, 0.0, 5.641]}, "about": "Its lattice was relaxed beforehand in our DFT code, with r²SCAN.", "conduction_edge_at": "Γ", "valence_edge_at": "a point 0.70 Å⁻¹ from Γ"}, "cell": {"about": "One neutral dopant in a periodic cell with the undoped lattice, so the dopants form an ordered array, all of them substitutional, with no pairs, clusters or compensating defects. It doesn't show whether so much can be dissolved, or how much of it would be active in a real sample. In particular, one neutral dopant can't form a negative DX centre by taking another's electron.", "formula": "Ga11O18Ce", "nearest_dopants_apart_ang": 5.8, "vectors_ang": [[-1.389, 0.0, 5.641], [6.128, 4.56, 0.002], [-6.128, 4.56, -0.002]]}, "structure": {"method": "r²SCAN in VASP 6.6.1 (our patched build), on a k-mesh of 4×4×4, shifted off Γ, with our own optimiser. PBEsol first relaxed 12 starts with no symmetry in a cell of 60 atoms: the dopant on each of the 2 distinct sites, and on the best one or two, with its neighbours moved out or in, with a bond broken in either of two ways, and shaken. r²SCAN then relaxed the lowest few there, each with the symmetry that it nearly had, and the best once more with no symmetry and a bond stretched. The lowest, and up to three others that might be lower at this concentration, were then relaxed in this cell. A form with less symmetry is taken only if it's lower by about 0.03 eV. In r²SCAN, a dopant whose valence differs from the replaced atom's began with a moment, and unless one is given lost it, or was lower without it. A hybrid's own relaxation, which wasn't run, might trap a carrier that this leaves free.", "site": "Ga 4i, beside 6 O", "point_group": "m", "keeps_the_site's_symmetry": true, "dopant's_move_ang": 0.36, "bonds_ang": ["O 2.207", "O 2.221", "O 2.221", "O 2.343", "O 2.386", "O 2.386"], "moment_bohr_magnetons": 0.84, "the_replaced_atom's_bonds_ang": ["O 1.938", "O 1.945", "O 1.945", "O 2.012", "O 2.073", "O 2.073"], "atoms_near_the_dopant_ang": ["Ce 0.000 0.000 0.000", "O 2.204 0.000 -0.121", "O -0.644 1.887 0.978", "O -0.644 -1.887 0.978", "O -2.061 0.000 -1.115", "O 0.110 1.632 -1.738", "O 0.110 -1.632 -1.738", "O 0.949 0.000 2.614"]}, "lattice_strain": {"method": "r²SCAN in VASP 6.6.1 (our patched build): the doped cell's stress, less the undoped cell's and corrected for the plane waves' cutoff and the forces left on its atoms, over the host's stiffness. This is the strain that would free the cell, to first order, averaged over the dopant's orientations. It includes the free carriers' own effect. The bands below are at the undoped lattice, and the gap's further change is the undoped host's under this strain, in r²SCAN.", "known_error": "Against measured lattices, for 17 dopants in Si, Ge, diamond, GaAs, GaSb and two oxides, the median error in the strain over the dopants' density was 0.25 Å³, or 9%, with every sign right, which passed our check. In those oxides, Nb's in SrTiO₃ was 1% too large, and Sn's in In₂O₃ 37% too small. It has no layered host. ", "mean_linear_strain_percent": 1.794, "by_axis_percent": {"along a": 1.419, "along b": 2.704, "normal to a and b": 1.259}, "linear_strain_over_the_dopants'_density_ang3": 5.66, "gap's_further_change_eV": -0.43}, "bands": {"method": "Each method is a self-consistent run in VASP 6.6.1 (our patched build) on the structure above, with a Gaussian smearing of 0.08 eV and no spin–orbit coupling. Our own script unfolds its orbitals by projecting them on the host's Bloch states. A doped cell's band edge is where most of the weight of the host's edge state has gone, so the dopant's own states may lie in the gap beyond it. Where the dopant splits degenerate states, an edge or valley is the mean of those that fold onto one k-point of the cell. Changes are from the same cell with no dopant, and an edge's own shift is against the mean potential at the cores of the host's atoms beyond the dopant's neighbours. A share on an atom is that of the weight within all the atoms' spheres. Carriers count as free where over half of their orbital (or 35%, if that gives a whole number of them) lies on the host's few states nearest the edge, or nearly all on its nearest dozen, and the edge itself holds some. Two filled orbitals that share one such state evenly count as one. The plane waves reach 430 eV, with the PAW files Ce_GW, Ga_d_GW and O_GW. The undoped host's Fermi surface for that many carriers comes from fine k-meshes of its primitive cell, in the same method, at 0 K, and gives the rigid bands' values. The unfolded band's shift and slope at one pair of k-points then give the values with the dopant, and those with the same carriers in a uniform background in its place. Those points lie away from the array's Bragg planes, on HSE06's surface for the nearest of 0.5, 1, 2 or 3 carriers in the cell. An ordered array also slows an orbital just by mixing in the host's states that it folds nearby, as a random alloy wouldn't. So the slope is divided by that which the same mixture of up to 14 of the nearest would have in the rigid bands. The Fermi level and the edges keep the array's repulsion between those states, except among nearly level ones, whose mean is taken. The optical mass is ne²/ε₀ωp², with ωp unscreened, so a measured plasma edge lies lower by about √ε∞. It has no enhancement by phonons. None of these functionals has the carriers' dynamical screening, which narrows a real doped crystal's gap, and only the hybrid has part of their exchange. The absorption edge is the lowest vertical transition that the carriers don't block, whether or not it's allowed, with no excitons or band tails. The band that holds no carriers is taken to shift as its edge does. The array folds host states near the conduction edge onto each other, and the dopant's self-consistent potential mixes them. The scattering potential is the root-mean-square matrix element between those that first become nearly level, about 1.74 eV from the edge and 0.87 Å⁻¹ apart, times the cell's volume. Where a second band is nearly level at the same wavevector, the mean includes the element with it too, which may be zero by symmetry. In the Born approximation the rate of scattering between them goes as its square. It isn't a mobility, and says nothing of scattering between other states. It's left out where the dopant mixes them strongly with further levels. Levels are from the doped cell's valence edge, and their ranges are over the k-points that were run. The dopant's own are the states with over a quarter of their weight on it, within the energies that were looked at. For these levels, an edge that isn't well defined is taken as the undoped cell's, aligned by the potential at the cores, or, in a cell with no free carriers or partly filled band, as its lowest empty level, if that is higher.", "known_error": "The masses missed our check against measured plasma energies: for 10 pairs of host and dopant, HSE06's median error was 32%, and the meta-GGAs' 19 to 34%. In HSE06, Mo in In₂O₃ got no mass, and counts as a miss. P in Ge was within 1%, Sn in In₂O₃ about 10% too light, C in GaAs 45% too heavy, and Nb in SrTiO₃ 65% too light. Two labs' masses for Al in ZnO themselves differ by a factor of 1.8. The rise of the absorption edge, or of the Fermi level over the valence edge, missed our check: for 10 donors in oxides and GaN, HSE06's was always above the measured one, by a median of 0.24 eV, or 82%, and the meta-GGAs' by 0.23 to 0.29 eV. It had the right order in 39 of the 41 pairs of one lab's samples that differ by over 0.05 eV. The gap's narrowing by carriers missed our check: for Si in β-Ga₂O₃ and Zn in GaAs, HSE06 gave only about 12% of that inferred from measurements, and the meta-GGAs about 5%. Which of a dopant's carriers are bound, and its own levels, weren't checked against measurements, and one dopant in a cell can't be a mixture of charge states. Mo on 6.25% of In₂O₃'s In sites has no free electrons here in HSE06, though measured Mo-doped films have 2 to 5×10²⁰ cm⁻³. In our tests on F in ZnO and Al in Si, a cutoff of 620 eV with finer grids moved the meta-GGAs' change of gap, Fermi level and mass by at most 1%. For Al in 54 atoms of Si, a finer k-mesh moved HSE06's by 3%, 1% and under 1%. The array's shape matters. For 147 dopants in two shapes of cell, scaled to one concentration, r²SCAN's change of gap differed by a median of 0.012 eV (28% of it), and for one in ten by over 0.04 eV, or more than its own size. Between two shapes of cell, for 120 donors and acceptors in r²SCAN, the dopant's effect on the Fermi level differed by a median of 0.006 eV (2% of its depth), and for one in ten by over 0.04 eV (9%). Its effect on the mass differed by under 4% of the mass for nine in ten. ", "HSE06, a screened hybrid": {"k_mesh": "3×3×3, through Γ", "spin": "It was started with a moment, and the array's moments are all parallel. An edge's level is the two spins' mean.", "outcome": "It gives no free carriers.", "moment_bohr_magnetons": {"cell": 1.0, "in_the_dopant's_sphere": 0.93, "in_its_neighbours'": -0.02}, "undoped_gap_eV": 4.151, "conduction_edge": {"shift_eV": 0.311, "weight_kept_percent": 82, "on_the_dopant_percent": 1.8, "minority_spin_over_majority_eV": -0.002}, "valence_edge": {"note": "It isn't well defined, since the dopant spreads its weight over levels that lie well apart.", "split_in_the_majority_spin_between": [{"shift_eV": -0.061, "weight_percent": 58}, {"shift_eV": 0.005, "weight_percent": 17}]}, "gap_between_the_cell's_filled_and_empty_bands_at_the_k_points_run_eV": 0.82, "conduction_band_at_the_level_that_one_electron_for_each_dopant_would_reach": {"slope_over_the_undoped_band's": 1.0, "with_only_the_seven_nearest_put_down_to_the_array": 0.98, "with_the_array's_own_slowing": 0.92, "weight_kept_percent": 83, "on_the_dopant_percent": 1.6, "mostly_in_its_shell": "f", "on_the_replaced_atom_when_undoped_percent": 4.1}, "scattering_potential_for_electrons_eV_ang3": 33.0, "impurity_bands_in_the_gap": [{"spin": "minority", "mean_eV": 0.06, "range_eV": [0.01, 0.11], "filled_percent": 100, "on_the_dopant_percent": 8, "on_its_neighbours_percent": 54, "can_hold_electrons": 1}, {"spin": "majority", "mean_eV": 3.63, "range_eV": [3.62, 3.64], "filled_percent": 100, "on_the_dopant_percent": 98, "on_its_neighbours_percent": 1, "can_hold_electrons": 1}], "dopant's_own_levels": [{"shell": "f", "lies": "in the gap", "spin": "majority", "mean_eV": 3.63, "range_eV": [3.62, 3.64], "filled_percent": 100, "on_the_dopant_percent": 98}], "energies_looked_at_eV": [-1.1, 8.0]}, "r²SCAN, a meta-GGA": {"k_mesh": "6×6×6, shifted off Γ", "spin": "It was started with a moment, and the array's moments are all parallel. An edge's level is the two spins' mean.", "outcome": "States that aren't host-like lie at the Fermi level and pin it, so each dopant gives about 0.12 free electrons to the host's conduction band, or 3.8×10²⁰ cm⁻³. That is our estimate of what the band holds once it has one Fermi level with those states, whose own levels are held fixed. The run's coarse k-mesh counts 0.12. It's more sensitive still to the dopant's bonds, which are r²SCAN's in every method. ", "moment_bohr_magnetons": {"cell": 0.87, "in_the_dopant's_sphere": 0.78, "in_its_neighbours'": -0.03}, "undoped_gap_eV": 2.965, "gap_change_eV": 0.357, "conduction_edge": {"shift_eV": 0.288, "weight_kept_percent": 80, "on_the_dopant_percent": 2.0, "minority_spin_over_majority_eV": 0.015}, "valence_edge": {"shift_eV": -0.068, "weight_kept_percent": 55, "on_the_dopant_percent": 2.5, "split_in_the_minority_spin_between": [{"shift_eV": -0.115, "weight_percent": 24}, {"shift_eV": -0.066, "weight_percent": 55}], "minority_spin_over_majority_eV": 0.004}, "free_electrons": {"with_the_dopant": {"fermi_level_above_the_conduction_edge_eV": 0.597, "fermi_level_above_the_valence_edge_eV": 3.919, "absorption_edge's_rise_eV": 0.952}, "undoped_with_rigid_bands": {"fermi_level_above_the_conduction_edge_eV": 0.629, "absorption_edge's_rise_eV": 0.629, "optical_mass_in_electron_masses": 0.354, "optical_mass_by_axis": {"along a": 0.36, "along b": 0.357, "normal to a and b": 0.346}, "unscreened_plasma_energy_eV": 1.22, "states_at_the_fermi_level_per_eV_cm3": 1.1e+21}, "rigid_bands'_change_with_spin_orbit_coupling": {"fermi_level's_depth_eV": 0.0, "optical_mass_percent": 0}}, "conduction_band_at_the_level_that_0.5_electrons_for_each_dopant_would_reach": {"slope_over_the_undoped_band's": 1.02, "with_only_the_seven_nearest_put_down_to_the_array": 1.0, "with_the_array's_own_slowing": 0.94, "weight_kept_percent": 80, "on_the_dopant_percent": 4.8, "mostly_in_its_shell": "f", "on_the_replaced_atom_when_undoped_percent": 4.1}, "dopant's_own_levels": [{"shell": "f", "lies": "in the conduction band", "spin": "majority", "mean_eV": 3.91, "range_eV": [3.79, 3.92], "filled_percent": 88, "on_the_dopant_percent": 97}, {"shell": "f", "lies": "in the conduction band", "spin": "majority", "mean_eV": 5.37, "range_eV": [4.86, 5.76], "filled_percent": 0, "on_the_dopant_percent": 92}, {"shell": "f", "lies": "in the conduction band", "spin": "minority", "mean_eV": 5.88, "range_eV": [5.45, 6.85], "filled_percent": 0, "on_the_dopant_percent": 86}], "energies_looked_at_eV": [-1.1, 6.8], "notes": ["The sampled k-points lie too far beyond this Fermi surface to give a mass with the dopant."]}, "TASK, a meta-GGA made for band gaps": {"k_mesh": "6×6×6, shifted off Γ", "spin": "It was started with a moment, and the array's moments are all parallel. An edge's level is the two spins' mean.", "outcome": "States that aren't host-like lie at the Fermi level and pin it, so each dopant gives about 0.08 free electrons to the host's conduction band, or 2.5×10²⁰ cm⁻³. That is our estimate of what the band holds once it has one Fermi level with those states, whose own levels are held fixed. The run's coarse k-mesh counts 0.10. It's more sensitive still to the dopant's bonds, which are r²SCAN's in every method. ", "moment_bohr_magnetons": {"cell": 0.9, "in_the_dopant's_sphere": 0.85, "in_its_neighbours'": -0.04}, "undoped_gap_eV": 4.06, "conduction_edge": {"shift_eV": 0.257, "weight_kept_percent": 79, "on_the_dopant_percent": 2.5, "minority_spin_over_majority_eV": 0.026}, "valence_edge": {"note": "It isn't well defined, since the dopant spreads its weight over levels that lie well apart.", "split_in_the_majority_spin_between": [{"shift_eV": -0.1, "weight_percent": 42}, {"shift_eV": -0.044, "weight_percent": 35}]}, "free_electrons": {"with_the_dopant": {"fermi_level_above_the_conduction_edge_eV": 0.45}, "undoped_with_rigid_bands": {"fermi_level_above_the_conduction_edge_eV": 0.45, "absorption_edge's_rise_eV": 0.45, "optical_mass_in_electron_masses": 0.357, "optical_mass_by_axis": {"along a": 0.368, "along b": 0.357, "normal to a and b": 0.348}, "unscreened_plasma_energy_eV": 0.99, "states_at_the_fermi_level_per_eV_cm3": 9.3e+20}}, "dopant's_own_levels": [{"shell": "f", "lies": "in the conduction band", "spin": "majority", "mean_eV": 4.74, "range_eV": [4.7, 4.75], "filled_percent": 91, "on_the_dopant_percent": 97}, {"shell": "f", "lies": "in the conduction band", "spin": "majority", "mean_eV": 5.9, "range_eV": [5.55, 6.18], "filled_percent": 0, "on_the_dopant_percent": 95}, {"shell": "f", "lies": "in the conduction band", "spin": "minority", "mean_eV": 6.62, "range_eV": [6.25, 7.54], "filled_percent": 0, "on_the_dopant_percent": 89}], "energies_looked_at_eV": [-1.2, 7.8], "notes": ["We couldn't follow the unfolded band at the sampled k-points, where the dopant mixes strongly with it or another band crosses it, so it's given no mass, and its Fermi level takes the host's band as rigid beyond the edge."]}, "LAK, a meta-GGA made for gaps and bonding": {"k_mesh": "6×6×6, shifted off Γ", "spin": "It was started with a moment, and the array's moments are all parallel. An edge's level is the two spins' mean.", "outcome": "States that aren't host-like lie at the Fermi level and pin it, so each dopant gives about 0.08 free electrons to the host's conduction band, or 2.5×10²⁰ cm⁻³. That is our estimate of what the band holds once it has one Fermi level with those states, whose own levels are held fixed. The run's coarse k-mesh counts 0.09. It's more sensitive still to the dopant's bonds, which are r²SCAN's in every method. ", "moment_bohr_magnetons": {"cell": 0.91, "in_the_dopant's_sphere": 0.91, "in_its_neighbours'": -0.04}, "undoped_gap_eV": 3.246, "conduction_edge": {"shift_eV": 0.306, "weight_kept_percent": 79, "on_the_dopant_percent": 2.7, "minority_spin_over_majority_eV": 0.019}, "valence_edge": {"note": "It isn't well defined, since the dopant spreads its weight over levels that lie well apart.", "split_in_the_minority_spin_between": [{"shift_eV": -0.089, "weight_percent": 51}, {"shift_eV": -0.045, "weight_percent": 27}]}, "free_electrons": {"with_the_dopant": {"fermi_level_above_the_conduction_edge_eV": 0.437}, "undoped_with_rigid_bands": {"fermi_level_above_the_conduction_edge_eV": 0.482, "absorption_edge's_rise_eV": 0.482, "optical_mass_in_electron_masses": 0.34, "optical_mass_by_axis": {"along a": 0.345, "along b": 0.342, "normal to a and b": 0.332}, "unscreened_plasma_energy_eV": 1.02, "states_at_the_fermi_level_per_eV_cm3": 8.8e+20}}, "conduction_band_at_the_level_that_one_electron_for_each_dopant_would_reach": {"slope_over_the_undoped_band's": 0.91, "with_only_the_seven_nearest_put_down_to_the_array": 0.89, "with_the_array's_own_slowing": 0.84, "weight_kept_percent": 70, "on_the_dopant_percent": 13.0, "mostly_in_its_shell": "f", "on_the_replaced_atom_when_undoped_percent": 4.0}, "scattering_potential_for_electrons_eV_ang3": 29.0, "dopant's_own_levels": [{"shell": "f", "lies": "in the conduction band", "spin": "majority", "mean_eV": 3.98, "range_eV": [3.94, 3.99], "filled_percent": 91, "on_the_dopant_percent": 97}, {"shell": "f", "lies": "in the conduction band", "spin": "majority", "mean_eV": 5.82, "range_eV": [5.22, 6.31], "filled_percent": 0, "on_the_dopant_percent": 90}, {"shell": "f", "lies": "in the conduction band", "spin": "minority", "mean_eV": 6.39, "range_eV": [5.96, 7.27], "filled_percent": 0, "on_the_dopant_percent": 82}], "energies_looked_at_eV": [-1.1, 7.1], "notes": ["The sampled k-points lie too far beyond this Fermi surface to give a mass with the dopant."]}, "agreement": "The methods disagree on the number of free carriers."}, "run_times": ["PBEsol relaxation of a doped cell in VASP, 13 runs (60 atoms): 830 to 2,310 s each on 8 vCPUs (AMD EPYC, Intel Xeon).", "r²SCAN relaxation of a doped cell in VASP, 12 runs (30 to 60 atoms): 1,505 to 5,130 s each on 32 vCPUs (AMD EPYC, Intel Xeon).", "r²SCAN stress of the doped cell in VASP (30 atoms): 2,499 s on 32 vCPUs (AMD EPYC).", "r²SCAN stress of the undoped cell in VASP (30 atoms): 1,010 s on 16 vCPUs (AMD EPYC).", "r²SCAN bands of the doped cell in VASP (30 atoms): 1,023 s on 32 vCPUs (Intel Xeon).", "r²SCAN bands of the undoped cell in VASP (30 atoms): 691 s on 16 vCPUs (AMD EPYC).", "TASK bands of the doped cell in VASP (30 atoms): 1,857 s on 32 vCPUs (AMD EPYC).", "TASK bands of the undoped cell in VASP (30 atoms): 1,101 s on 16 vCPUs (AMD EPYC).", "LAK bands of the doped cell in VASP (30 atoms): 976 s on 32 vCPUs (Intel Xeon).", "LAK bands of the undoped cell in VASP (30 atoms): 1,104 s on 16 vCPUs (AMD EPYC).", "HSE06 bands of the doped cell in VASP (30 atoms): 13,297 s on 32 vCPUs (AMD EPYC).", "HSE06 bands of the undoped cell in VASP (30 atoms): 2,550 s on 32 vCPUs (AMD EPYC)."]}